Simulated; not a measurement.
{"formula": "Ti2Rh2SbAs", "space_group": "Pm", "property": "orbital make-up of the electronic states", "method": {"name": "r²SCAN, with Löwdin's projections of the states", "program": "our DFT code", "known_error": "In our tests on 61 crystals, our DFT code and VASP agreed within 0.05 eV on a centre and 1 point on a share nine times in ten, but another choice of orbitals often changes a share by 10 to 60% of itself, and typically moves a centre by 0.1 eV, or by 0.3 for an early metal's d and 0.7 for a metal's p."}, "notes": ["Our DFT code projects the states on free atoms' orbitals, made orthogonal by Löwdin's method, and our own script averages over energy, so counts and shares are approximate.", "A shell's centre is the mean energy of the middle 80% of its filled states, over all its element's atoms, and its marks are the means around their 10% and 90% points. Its count includes its share of the bonds, so a formally empty shell has one too.", "Energies are from the valence-band top, and states are counted down to −12 eV, or −17 for Ti 3d, Sb 5s, Sb 5p, As 4s and As 4p. A shell may have gaps between its marks, so its centre is a mean and needn't be a level. Weight in a distant band can pull a mark far out, and the centre too.", "The shares of the highest filled and the lowest empty state are means over any states that are degenerate with them. Those within 0.3 eV can differ, since a flatter band nearby can outweigh that state.", "The rest of the states lies in shells that aren't named, such as most elements' outer s, or in no orbital, as between the atoms. Most metals' empty p shells aren't projected on, so their neighbours' counts and shares take in part of that weight.", "These states are calculated without spin–orbit coupling, which would split Sb 5p."], "caution": "The crystal's structure or ground state is in some doubt; see the notes after the results.", "structure": {"cell": {"a": 10.365, "b": 4.228, "c": 10.377, "beta": 109.5}, "sites": [["Ti", "1a", 0, 0, 0], ["Ti", "1a", 0.242, 0, 0.7521], ["Ti", "1a", 0.4932, 0, 0.4865], ["Ti", "1a", 0.7484, 0, 0.2462], ["Ti", "1b", 0.1203, 0.5, 0.363], ["Ti", "1b", 0.3678, 0.5, 0.1224], ["Ti", "1b", 0.6268, 0.5, 0.8768], ["Ti", "1b", 0.8684, 0.5, 0.6208], ["Rh", "1a", 0.2417, 0, 0.9986], ["Rh", "1a", 0.4967, 0, 0.7472], ["Rh", "1a", 0.7386, 0, 0.4892], ["Rh", "1a", 0.9984, 0, 0.2416], ["Rh", "1b", 0.1186, 0.5, 0.6287], ["Rh", "1b", 0.3684, 0.5, 0.3623], ["Rh", "1b", 0.6286, 0.5, 0.1279], ["Rh", "1b", 0.8779, 0.5, 0.8781], ["Sb", "1a", 0.4963, 0, 0.9988], ["Sb", "1a", 0.7474, 0, 0.7461], ["Sb", "1a", 0.9955, 0, 0.4949], ["Sb", "1b", 0.3691, 0.5, 0.6189], ["As", "1a", 0.2455, 0, 0.2447], ["As", "1b", 0.1212, 0.5, 0.8745], ["As", "1b", 0.6196, 0.5, 0.3692], ["As", "1b", 0.8733, 0.5, 0.1222]], "relaxed_in": "r²SCAN", "starting_structure": "a calculated one from the Open Quantum Materials Database"}, "values": {"filled_shells": {"Ti 3d": {"electrons_per_atom": 2.8, "centre_eV": -1.83, "lower_mark_eV": -4.8, "upper_mark_eV": -0.4}, "Rh 4d": {"electrons_per_atom": 8.4, "centre_eV": -3.07, "lower_mark_eV": -4.8, "upper_mark_eV": -1.4}, "Sb 5s": {"electrons_per_atom": 1.5, "centre_eV": -10.18, "lower_mark_eV": -10.7, "upper_mark_eV": -6.1}, "Sb 5p": {"electrons_per_atom": 3.7, "centre_eV": -3.53, "lower_mark_eV": -5.4, "upper_mark_eV": -0.8}, "As 4s": {"electrons_per_atom": 1.6, "centre_eV": -11.57, "lower_mark_eV": -12.0, "upper_mark_eV": -7.8}, "As 4p": {"electrons_per_atom": 3.8, "centre_eV": -3.68, "lower_mark_eV": -5.5, "upper_mark_eV": -0.9}}, "shares_within_0.3_eV_of_the_valence_band_top_percent": {"Ti 3d": 78, "Sb 5p": 8, "Rh 4d": 5, "As 4p": 4, "the rest": 5}, "shares_within_0.3_eV_of_the_conduction_band_bottom_percent": {"Ti 3d": 84, "Rh 4d": 7, "As 4p": 3, "Sb 5p": 3, "the rest": 2}, "shares_of_the_highest_filled_state_percent": {"Ti 3d": 88, "Sb 5p": 5, "As 4p": 1, "the rest": 6}, "shares_of_the_lowest_empty_state_percent": {"Ti 3d": 97, "the rest": 2}}, "ground_state": {"method": "r²SCAN", "program": "our DFT code", "energy_above_hull_meV_per_atom": 18, "magnetic_order": "none"}, "notes_on_the_results": {"notes": ["The remaining notes are on the crystal's structure and ground state.", "Without spin–orbit coupling, a narrow gap in r²SCAN of a compound of Sb, Te, Hg or Tl can be too wide as well as too narrow."]}, "run_times": {"this_property": ["Our DFT code, r²SCAN single point with density of states (24 atoms, 63 k-points, 468-point k-mesh for the density of states): 3.2 min on 16 vCPUs (AMD EPYC)."]}}